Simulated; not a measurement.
{"formula": "LaCu4P3", "space_group": "P4/nmm", "property": "vacancy", "of": {"defect": "La vacancy", "charge": 0}, "method": {"name": "r²SCAN supercell, relaxed in a fixed cell", "program": "dft", "known_error": "In 25 pure metals the vacancy's energy was 0.3 eV from the measured one on average and up to 1.1 eV off; no alloy or metallic compound was checked, and of magnetic compounds only two oxides, whose O vacancies were 0.3 and 0.9 eV too high."}, "notes": ["It is in a supercell of 64 atoms that repeats every 11.0 Å.", "In the compound the chemical potential of La is at most its element's, and wherever it is lower, the vacancy costs less by as much."], "structure": {"origin_choice": 2, "cell": {"a": 5.799, "c": 7.311}, "sites": [["La", "2c", 0.25, 0.25, 0.025], ["Cu", "8j", 0.0228, 0.0228, 0.6725], ["P", "2c", 0.25, 0.25, 0.4703], ["P", "4f", 0.75, 0.25, 0.1562]], "relaxed_in": "r²SCAN", "starting_structure": "a measured one from the Crystallography Open Database"}, "values": {"formation_energy_with_its_atom_put_in_its_element_eV": 3.68, "the_same_with_no_atom_moved_eV": 4.01, "element_as": "double hcp La (space group P6_3/mmc)", "change_of_net_moment_muB": 0.0}, "ground_state": {"method": "r²SCAN", "program": "dft", "energy_above_hull_meV_per_atom": 11, "magnetic_order": "none"}, "notes_on_the_results": {"notes": ["Relaxing moves the nearest atoms: 9 P by between 0.05 Å inwards and 0.15 Å outwards; 8 Cu by 0.04 to 0.25 Å inwards.", "A learned potential (PET-OMat) gave DFT its first guess, and found no other low minimum by pushing the atoms around this vacancy."]}, "run_times": {"this_property": ["The learned potential PET-OMat, relaxations of a supercell with a vacancy (63 atoms, 1 defect position): 26 s on 16 vCPUs (Intel Xeon).", "r²SCAN relaxation in a fixed cell, 2 runs (16 k-points): 27 s (64 atoms, 4 steps) and 29 s (63 atoms, 5 steps) on 16 vCPUs (AMD EPYC).", "r²SCAN single point, 5 runs: from 12 s (16 atoms, 576 k-points) to 70 s (63 atoms, 144 k-points) on 16 vCPUs (AMD EPYC), summing to 2.9 min.", "r²SCAN single point (16 atoms, 64 k-points): 11 s on 4 vCPUs (AMD EPYC).", "Together these used 69 vCPU-minutes.", "Its runs, timed or not, include those on the perfect crystal, but not any shared ones behind its element's energy."]}}